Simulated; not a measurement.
{"formula": "KScO2", "space_group": "R-3m", "property": "refractive index and optical absorption", "method": {"name": "r²SCAN by independent particles, moved to HSE06's gap, without excitons, local fields, phonons or spin–orbit coupling", "program": "dft", "known_error": "In our tests on 54 crystals with direct gaps over 1.2 eV, it missed the refractive index measured below the gap by 3% on average, while Abbe numbers were about a quarter too high, and absorption near the edge was often only half the measured."}, "notes": ["Coordinates of k are in the reciprocal axes of the conventional cell.", "The remaining notes are on the crystal's structure and ground state.", "The gap in r²SCAN is typically 20 to 30% too narrow, by our tests."], "structure": {"cell": {"a": 3.213, "c": 18.314}, "sites": [["K", "3a", 0, 0, 0], ["Sc", "3b", 0, 0, 0.5], ["O", "6c", 0, 0, 0.226]], "relaxed_in": "r²SCAN", "starting_structure": "a calculated one from the Materials Project"}, "values": {"refractive_index_at_long_wavelengths": 1.85, "electronic_permittivity": 3.43, "refractive_index_at_589_nm": 1.88, "refractive_index_at_589_nm_by_polarisation": {"across c": 1.91, "along c": 1.82}, "birefringence_at_long_wavelengths": 0.082, "birefringence_at_589_nm": 0.088, "abbe_number": 41, "onset_of_direct_absorption_at_1_per_μm_eV": 5.89, "onset_above_band_gap_eV": 0.53, "onset_of_direct_absorption_at_10_per_μm_eV": 6.07, "direct_absorption_at_589_nm_per_μm": 0, "efficiency_of_an_ideal_solar_cell_0.5_μm_thick_by_direct_absorption_percent": 0.0}, "ground_state": {"method": "r²SCAN", "program": "dft", "energy_above_hull_meV_per_atom": 0, "magnetic_order": "none"}, "notes_on_the_results": {"notes": ["Every transition is moved up by 1.23 eV, which makes the least direct gap 5.89 eV, as in HSE06. The band gap in HSE06 is 5.36 eV, and without phonons nothing is absorbed between the two.", "The transition across r²SCAN's least direct gap, at the zone-boundary point k = (0, 0.5, 1), is allowed: its Kane energy 2|p|²/m is 1.10 eV, as a mean over polarisations (0.61 across c and 2.1 along c).", "The polarisations' onsets lie close together: their spread, from where one reaches 1 per μm to where all do, is 0.01 eV.", "Up to 13 eV, the mean ε₂, smoothed, has peaks of 4.9 at 6.9 eV and 8.1 at 10.0 eV.", "The onsets share the error of HSE06's gap. In our tests on crystals other than halides to which it gave 4 to 6 eV, HSE06 missed 14 measured band gaps by 0.4 eV on average, nearly always too narrow, and 28 edges of absorption by as much, either way."]}, "run_times": {"this_property": ["HSE06 single point with band energies (4 atoms, 100 k-points, bands at 4 k-points): 6 s on 16 vCPUs (AMD EPYC).", "r²SCAN single point with independent-particle optics, 2 runs (4 atoms, 338 k-points): 5 s (1 k-point for the optics, 14 empty bands) and 57 s (18 empty bands) on 4 vCPUs (AMD EPYC).", "Together these used 5.7 vCPU-minutes."]}}